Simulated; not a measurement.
{"material": "amorphous La₅₃Ti₄₇ oxide", "family": "optical oxide films and glasses", "design": {"base": "Ti", "second": "La", "second_percent": 53, "third": null, "third_percent": 0, "fourth": null, "fourth_percent": 0}, "nominal_atomic_percent": {"La": 19.38, "O": 63.44, "Ti": 17.18}, "method": "One cell of this glass, which learned potentials quenched from the melt and DFT then relaxed. One cell's values scatter about the glass's. Springs kept the hot anions from pairing. So fast a quench leaves more disorder than a real glass has, and the composition may really crystallise or unmix. VASP then calculated the cells in r²SCAN+rVV10 at one k-point, without spin. A cell counts as relaxed if no force is over 0.15 eV/Å. A learned potential proposes how the ions follow a strain or a field, and directions in which it slides are pinned. That can leave one cell's modulus a fifth too high. The moduli are Voigt's averages, an upper bound. Neighbours are counted within 1.32 times the cation's usual distance to its three nearest anions, and their means are over the cations. The mean bond length averages each kind of bond's median. The formation energy is from the elements' crystals and molecules, whose runs had their own cutoff and k-meshes, with no correction. The electrons' responses are plain r²SCAN's. The spectrum is of independent electrons on a finer mesh, with the empty bands raised by HSE06's shift. Tauc's line is fitted where α is 30,000 to 200,000 per cm, and no gap is given where it ends well below the cells' lowest transitions. The index is at 633 nm, from ε∞ in a finite field, with that spectrum's dispersion.", "check_against_measurements": {"summary": "Against measurements on dense films and bulk glasses of oxides and oxynitrides, this method's mean error, and its root-mean-square error in a change, were: density 1% low and 5% (45 cases); Young's modulus 18% low and 21% (29 cases); index 1% high and 3% (34 cases); dielectric constant κ 3% low and 37% (76 cases); Tauc gap 13% low and 23% (31 cases, and 1 with no value). Over amorphous materials of all sorts, they were 1% high and 2% for 50 bond lengths, and 1% high and 13% for 53 coordination numbers. No formation energy or thermal conductivity was compared.", "properties": {"density": {"bar": "met", "least_change_taken_as_resolved": "12%"}, "Young's modulus": {"bar": "missed, with an error in a change of 21% (23% among films), against a bar of 11% and 64% for predicting no change", "least_change_taken_as_resolved": "26%"}, "refractive index": {"bar": "missed, with an error in a change of 4.1% among films, against a bar of 3.5% and 19% for predicting no change", "least_change_taken_as_resolved": "7%"}, "dielectric constant κ": {"bar": "missed, with an error in a change of 37% (45% among films), against a bar of 15% and 90% for predicting no change", "least_change_taken_as_resolved": "57%"}, "Tauc gap": {"bar": "missed, with an error in a change of 23%, against a bar of 9% and 39% for predicting no change", "least_change_taken_as_resolved": "26%"}, "mean bond length": {"bar": "missed, with an error in a change of 2.7% among films, against a bar of 2% and 22% for predicting no change", "least_change_taken_as_resolved": "4%"}, "mean coordination number": {"bar": "missed, with an error in a change of 13% (15% among films), against a bar of 10% and 69% for predicting no change", "least_change_taken_as_resolved": "17%"}}}, "known_limit": "In the comparison with measurements, five of nine films with much La or Zr had a calculated κ of 1.6 to 1.8 times the measured one, though two of LaLuO₃ had a third too little. So a rise in κ that comes from adding either may not be real.", "atoms_in_the_cell": {"La": 20, "O": 64, "Ti": 17}, "density_g_per_cm3": 5.217, "youngs_modulus_gpa": 95.078, "mean_coordination": 6.378, "mean_bond_length_angstrom": 2.272, "formation_energy_ev_per_atom": -3.612, "static_dielectric_constant": 20.899, "refractive_index": 2.118, "tauc_gap_ev": 4.656, "bulk_modulus_gpa": 92.701, "shear_modulus_gpa": 35.769, "electronic_dielectric_constant": 4.311, "hse06_gap_between_levels_at_gamma_ev": 4.477, "failures": [], "structure_from_the_learned_potential": {"cubic_cell_side_angstrom": 11.379, "positions_angstrom": {"La": [[0.074, 2.312, 10.781], [5.887, 9.536, 3.822], [8.442, 6.459, 2.043], [1.175, 5.144, 8.287], [10.869, 5.463, 4.913], [2.765, 7.309, 5.45], [7.392, 2.251, 4.239], [10.619, 8.349, 7.7], [3.334, 1.172, 2.495], [8.693, 11.161, 9.681], [3.658, 2.563, 10.254], [6.076, 1.632, 7.777], [2.402, 8.096, 10.155], [7.625, 3.827, 10.49], [9.677, 2.814, 7.373], [0.926, 8.236, 2.595], [11.195, 0.098, 4.05], [1.984, 4.784, 1.891], [5.761, 8.836, 7.642], [2.162, 2.257, 6.299]], "O": [[3.722, 5.132, 6.034], [6.03, 4.317, 3.789], [4.372, 0.637, 9.156], [1.975, 0.772, 4.466], [7.527, 7.628, 3.774], [8.075, 7.867, 7.978], [8.202, 1.977, 1.437], [8.114, 1.369, 6.324], [6.676, 4.838, 1.051], [6.133, 8.23, 1.649], [7.199, 10.906, 0.038], [0.048, 6.873, 9.715], [4.294, 11.184, 4.073], [3.655, 9.276, 8.494], [5.477, 3.914, 8.951], [10.499, 4.253, 9.236], [5.149, 2.65, 5.815], [10.869, 0.116, 0.008], [7.311, 9.142, 5.802], [7.936, 2.097, 9.037], [9.208, 6.823, 6.099], [0.969, 9.918, 8.113], [9.715, 1.866, 3.7], [9.505, 8.609, 1.408], [7.352, 11.301, 4.419], [3.042, 3.664, 8.146], [4.214, 8.706, 0.126], [9.788, 3.948, 0.377], [1.599, 9.383, 4.825], [2.038, 1.281, 0.334], [0.356, 3.868, 6.481], [1.429, 6.202, 3.78], [6.581, 8.49, 10.162], [5.675, 2.124, 2.431], [5.281, 10.961, 1.525], [0.774, 6.795, 6.66], [4.288, 9.095, 5.681], [3.608, 8.283, 3.105], [3.817, 3.483, 1.039], [9.367, 4.507, 3.16], [2.328, 10.448, 10.39], [1.145, 4.512, 10.919], [7.764, 5.662, 9.001], [3.186, 0.101, 6.777], [0.642, 8.955, 0.259], [5.93, 2.084, 11.099], [3.193, 3.34, 3.839], [10.431, 1.238, 8.982], [10.209, 7.442, 3.749], [0.01, 1.035, 6.313], [9.749, 10.558, 7.58], [5.899, 6.248, 7.084], [7.028, 10.84, 7.755], [1.615, 1.171, 8.622], [8.153, 4.376, 6.452], [9.462, 8.816, 9.917], [2.499, 6.976, 0.998], [9.026, 6.523, 11.043], [11.118, 6.421, 1.053], [3.46, 6.274, 8.679], [4.355, 5.688, 2.356], [0.232, 2.911, 2.011], [1.328, 10.692, 2.202], [9.662, 9.875, 5.089]], "Ti": [[7.701, 5.961, 7.186], [2.937, 10.96, 8.689], [8.015, 7.492, 9.734], [4.547, 4.008, 4.818], [3.03, 10.568, 5.204], [9.822, 3.018, 2.224], [5.844, 9.505, 0.405], [6.59, 1.089, 1.018], [10.808, 5.363, 10.885], [8.86, 8.16, 4.821], [4.167, 7.43, 1.685], [5.353, 4.097, 1.973], [1.129, 10.911, 0.39], [10.386, 8.085, 0.027], [8.183, 10.817, 6.087], [0.099, 0.154, 7.889], [4.465, 5.03, 7.892]]}}, "structure_relaxed_by_dft": {"cubic_cell_side_angstrom": 11.368, "positions_angstrom": {"La": [[0.074, 2.307, 10.766], [5.878, 9.509, 3.823], [8.416, 6.426, 2.042], [1.174, 5.144, 8.274], [10.834, 5.454, 4.918], [2.75, 7.301, 5.448], [7.418, 2.279, 4.24], [10.605, 8.351, 7.678], [3.34, 1.178, 2.478], [8.67, 11.139, 9.653], [3.65, 2.589, 10.247], [6.077, 1.637, 7.784], [2.401, 8.1, 10.148], [7.631, 3.822, 10.497], [9.677, 2.813, 7.37], [0.931, 8.205, 2.586], [11.191, 0.094, 4.059], [1.986, 4.774, 1.888], [5.752, 8.803, 7.632], [2.168, 2.261, 6.278]], "O": [[3.715, 5.14, 6.034], [6.038, 4.333, 3.794], [4.357, 0.661, 9.155], [1.986, 0.78, 4.455], [7.516, 7.58, 3.776], [8.047, 7.844, 7.95], [8.202, 1.993, 1.404], [8.103, 1.38, 6.327], [6.664, 4.838, 1.044], [6.118, 8.227, 1.666], [7.186, 10.897, 0.029], [0.058, 6.855, 9.698], [4.282, 11.15, 4.045], [3.654, 9.285, 8.49], [5.476, 3.918, 8.959], [10.497, 4.225, 9.236], [5.143, 2.67, 5.838], [10.836, 0.131, 0.038], [7.301, 9.122, 5.787], [7.939, 2.091, 9.047], [9.224, 6.851, 6.082], [0.955, 9.904, 8.119], [9.703, 1.838, 3.668], [9.47, 8.604, 1.395], [7.326, 11.297, 4.434], [3.045, 3.673, 8.133], [4.207, 8.702, 0.14], [9.803, 3.938, 0.386], [1.587, 9.386, 4.826], [2.014, 1.274, 0.353], [0.36, 3.867, 6.468], [1.419, 6.165, 3.785], [6.569, 8.456, 10.151], [5.692, 2.124, 2.454], [5.276, 10.956, 1.524], [0.765, 6.799, 6.656], [4.275, 9.082, 5.681], [3.586, 8.252, 3.116], [3.819, 3.465, 1.049], [9.316, 4.481, 3.178], [2.305, 10.453, 10.382], [1.168, 4.5, 10.901], [7.783, 5.64, 8.96], [3.168, 0.099, 6.772], [0.628, 8.948, 0.252], [5.917, 2.1, 11.104], [3.22, 3.33, 3.837], [10.421, 1.214, 8.984], [10.201, 7.439, 3.722], [0.015, 1.043, 6.308], [9.734, 10.551, 7.553], [5.901, 6.218, 7.057], [6.999, 10.822, 7.735], [1.61, 1.187, 8.619], [8.226, 4.399, 6.381], [9.442, 8.792, 9.896], [2.495, 6.969, 0.994], [9.013, 6.498, 11.024], [11.108, 6.416, 1.053], [3.463, 6.285, 8.683], [4.361, 5.68, 2.347], [0.259, 2.961, 2.054], [1.305, 10.665, 2.214], [9.651, 9.872, 5.078]], "Ti": [[7.71, 5.961, 7.155], [2.939, 10.965, 8.69], [8.009, 7.474, 9.719], [4.555, 4.017, 4.823], [3.022, 10.559, 5.191], [9.831, 3.023, 2.217], [5.833, 9.508, 0.417], [6.597, 1.092, 1.019], [10.826, 5.358, 10.871], [8.865, 8.155, 4.792], [4.163, 7.419, 1.688], [5.354, 4.083, 1.978], [1.105, 10.9, 0.407], [10.369, 8.073, 0.031], [8.151, 10.806, 6.076], [0.103, 0.156, 7.884], [4.457, 5.028, 7.895]]}}, "run_times": ["melt and quench on the learned potential PET-MAD-S 1.6 (with VASP's single points, to correct its pressure), 5 runs (101 to 104 atoms): 7,228 to 13,974 s each on 4 vCPUs (AMD EPYC).", "r²SCAN+rVV10 relaxation in VASP, 6 runs (96 to 104 atoms): 548 to 1,633 s each on 16 vCPUs (AMD EPYC, Intel Xeon).", "r²SCAN response to a field in VASP, 4 runs (101 to 104 atoms): 1,892 to 3,239 s each on 16 vCPUs (AMD EPYC, Intel Xeon).", "r²SCAN+rVV10 force constants in VASP, 4 runs (101 to 104 atoms): 1,033 to 2,162 s each on 16 vCPUs (AMD EPYC, Intel Xeon).", "r²SCAN+rVV10 elastic constants in VASP, 6 runs (96 to 104 atoms): 1,352 to 4,797 s each on 16 vCPUs (AMD EPYC, Intel Xeon).", "HSE06 levels in VASP, 4 runs (101 to 104 atoms): 408 to 583 s each on 16 vCPUs (AMD EPYC).", "r²SCAN optical spectrum in VASP, 4 runs (101 to 104 atoms): 1,147 to 2,322 s each on 16 vCPUs (AMD EPYC).", "melt and quench on the learned potential PET-MAD-S 1.6 (96 atoms): 8,817 s on 4 vCPUs (AMD EPYC)."]}